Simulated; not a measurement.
{"formula": "Ba4CoOs2O12", "space_group": "R-3m", "property": "relaxed structure and formation energy", "method": {"name": "r²SCAN+U (U = 2.3 eV on Co)", "program": "dft", "known_error": "On oxides and halides with a U in our tests, it missed measured formation enthalpies by 0.03 eV per atom and volumes by 1% on average. Its competing phases and elements may have used any of our builds. Put on one zero, their energies agreed within 0.13 meV per atom in nine of ten, but about one magnetic run in fifty ended in another state."}, "notes": ["A learned potential took the relaxation's first steps, and DFT finished it. No distortion of lower symmetry was looked for, except any that an order of spins or orbitals brings, so the crystal may be unstable against one.", "The values with spin–orbit coupling rest on a further run, with no atom moved and the spins started along c. All the others leave it out.", "The hull is built from a list of measured and predicted phases of these elements, in the same method. Most of those were relaxed by a learned potential and then loosely by DFT, which in a few left the potential's cell as it was.", "The energies of the metals with a U, and of O₂, F₂ and Cl₂, each have a shift that is fitted to measured formation enthalpies.", "A label such as Ba1 counts that element's sites, in the structure's order.", "The formation energy is relative to bcc Ba, Co's fitted energy, hcp Os and O₂'s fitted energy.", "Our list of phases has no other structure of this formula, so none was compared.", "The magnetic orders were compared without spin–orbit coupling, which is strong on Os, and can change which is lowest.", "r²SCAN+U can choose the wrong magnetic order, or give one to a crystal that really has none."], "caution": "Some of these results are doubtful; see the notes after them.", "structure": {"cell": {"a": 5.706, "c": 27.676}, "sites": [["Ba", "6c", 0, 0, 0.1309], ["Ba", "6c", 0, 0, 0.2914], ["Co", "3a", 0, 0, 0], ["Os", "6c", 0, 0, 0.4189], ["O", "18h", 0.1566, 0.8434, 0.4548], ["O", "18h", 0.1582, 0.8418, 0.6229]], "relaxed_in": "r²SCAN+U (U = 2.3 eV on Co)", "before_relaxation": {"source": "a calculated one from the Open Quantum Materials Database", "space_group": "R-3m", "cell": {"a": 5.7, "c": 27.615}, "sites": [["Ba", "6c", 0, 0, 0.1309], ["Ba", "6c", 0, 0, 0.2912], ["Co", "3a", 0, 0, 0], ["Os", "6c", 0, 0, 0.4191], ["O", "18h", 0.1584, 0.8416, 0.4556], ["O", "18h", 0.16, 0.84, 0.6229]]}}, "values": {"formation_energy_eV_per_atom": -2.21, "energy_above_hull_meV_per_atom": 0, "band_gap_eV": 0.0, "states_at_fermi_level_per_eV_per_atom": 0.28, "unenhanced_sommerfeld_coefficient_mJ_per_K2_per_mol_of_atoms": 0.67, "density_g_per_cm3": 7.54, "volume_Å3_per_atom": 13.69, "magnetic_order": "ferrimagnetic", "kind_of_order_is_decided_in_this_method": false, "net_moment_μB_per_formula_unit": 1.0, "formation_energy_with_spin_orbit_eV_per_atom": -2.213, "band_gap_with_spin_orbit_eV": 0.0, "states_at_fermi_level_with_spin_orbit_per_eV_per_atom": 0.28, "dimensions_of_bonding": 3, "is_polar": false, "nearest_neighbours_Å": {"Os–O": 1.84, "Co–O": 2.11, "Ba–O": 2.81}, "neighbours": {"Ba1": "12 O (3 at 2.84, 6 at 2.87 and 3 at 2.97 Å) [BaO₁₂ anticuboctahedron]", "Ba2": "12 O (3 at 2.81, 3 at 2.84 and 6 at 2.85 Å) [BaO₁₂ cuboctahedron]", "Co": "6 O at 2.11 Å [CoO₆ octahedron]", "Os": "6 O (3 at 1.84 and 3 at 1.95 Å) [OsO₆ octahedron]", "O1": "1 Os at 1.84 Å and 4 Ba (1 at 2.81, 1 at 2.84 and 2 at 2.87 Å)", "O2": "1 Os at 1.95 Å, 1 Co at 2.11 Å (Os–O–Co 178°) and 4 Ba (1 at 2.84, 2 at 2.85 and 1 at 2.97 Å)"}, "shortest_distances_of_other_pairs_Å": {"Ba–Co": 3.49, "Ba–Os": 3.51, "Ba–Ba": 3.84}, "lowest_mixture_of_other_formulas": [{"formula": "Ba3Os2O9", "space_group": "R-3m", "share_of_atoms": 0.328, "formation_energy_eV_per_atom": -2.23, "structure_is_by_analogy": true}, {"formula": "Ba11Os4O24", "space_group": "I4_1/a", "share_of_atoms": 0.304, "formation_energy_eV_per_atom": -2.455, "structure_is_from": "the Materials Project"}, {"formula": "Ba2OsO6", "space_group": "P-3m1", "share_of_atoms": 0.246, "formation_energy_eV_per_atom": -2.221, "structure_is_from": "our own calculations"}, {"formula": "Co3O4", "space_group": "Fd-3m", "share_of_atoms": 0.123, "formation_energy_eV_per_atom": -1.309, "structure_is_from": "the Materials Project"}], "energy_above_that_mixture_meV_per_atom": -26}, "notes_on_the_results": {"notes": ["The states at the Fermi level are averaged over about 0.1 eV. Its bands overlap so little that this average may be what gives it most of them, so they and the Sommerfeld coefficient are only rough.", "Through its 12 O, Ba1 shares faces with 7 Ba, 1 Co and 3 Os, and corners with 9 Ba and 3 Os. Through its 12 O, Ba2 shares faces with 7 Ba, 3 Co and 4 Os, and corners with 9 Ba. Through its 6 O, Co shares faces with 8 Ba, and corners with 6 Os. Through its 6 O, Os shares faces with 7 Ba, and corners with 3 Ba and 3 Co.", "The relaxed crystal is itself among the listed phases, one from OQMD.", "The magnetic order is undecided, since the lowest states are too close to rank with confidence.", "The Co and Os ions lie on a symmetry axis and, by a rough count from the net moment, may have their d level partly filled. Uniform strains that split it led to no clearly lower state, but only parallel spins, which gained nothing by it, were started from a Jahn–Teller distortion that alternates from ion to ion. So r²SCAN+U could have missed a gap that needs such a distortion, or an order of the orbitals or charges.", "Occupations of the d shells' natural orbitals, out of 1 for each spin, with U = 2.3 eV on Co: Co, majority 1.00, 0.99 × 4 and minority 0.97 × 2, 0.11 × 2, 0.07.", "The electrons with a U may settle in several states, and this is the lowest that a search found in this cell.", "It has no gap, as the valence and conduction bands overlap, by at least 0.04 eV.", "With spin–orbit coupling it has no gap, as the valence and conduction bands, of both spins together, overlap by at least 0.03 eV. Without it there is none, as they overlap by at least 0.04 eV. The two overlaps come from different k-points, so a change in them needn't all be the coupling's.", "The crystal comes out as a metal with its U, which suits insulators: a U favours moments, and an order of charges or orbitals that would open a gap can be missed."]}, "run_times": {"relaxation_and_ground_state": ["The learned potential PET-OMat, first guess at the structure, which DFT may not use (19 atoms): 17 s on 4 vCPUs (Intel Xeon).", "r²SCAN+U single point, 20 runs (19 atoms, spin-polarised): from 7 s (25 k-points, light settings) to 68 s (392 k-points) on 4 vCPUs, summing to 7.3 min.", "r²SCAN+U single point, 11 runs: from 5 s (19 atoms, 108 k-points, light settings) to 58 s (38 atoms, 64 k-points, spin-polarised, light settings) on 16 vCPUs, summing to 5.2 min.", "r²SCAN+U search for the lowest filling of the orbitals, 2 runs (19 atoms, 16 k-points, spin-polarised, light settings): 10 s to 11 min each on 4 vCPUs.", "r²SCAN+U search for the lowest filling of the orbitals (19 atoms, 12 k-points, spin-polarised, light settings): 70 s on 16 vCPUs (AMD EPYC).", "r²SCAN+U relaxation (19 atoms, 196 k-points, spin-polarised, 7 steps): 5 s on one H100 GPU.", "r²SCAN+U relaxation (19 atoms, 196 k-points, 8 steps): 50 s on 4 vCPUs (Intel Xeon 6975P-C).", "r²SCAN+U relaxation, 4 runs (spin-polarised): from 62 s (38 atoms, 80 k-points, 6 steps) to 4.3 min (19 atoms, 360 k-points, 2 steps) on 16 vCPUs, summing to 7.6 min.", "r²SCAN+U single point (38 atoms, 54 k-points, spin-polarised, light settings): 11 s on one H100 GPU.", "r²SCAN+U single point with band energies, 5 runs (19 atoms, 392 k-points, spin-polarised): from 15 s (bands at 30 k-points) to 93 s (bands at 303 k-points) on 16 vCPUs (AMD EPYC), summing to 3.0 min.", "r²SCAN+U single point with density of states (19 atoms, 108 k-points, 864-point k-mesh for the density of states, spin-polarised): 45 s on 16 vCPUs (Intel Xeon).", "r²SCAN+U+SOC single point with density of states (19 atoms, 108 k-points, 864-point k-mesh for the density of states): 2.5 min on 16 vCPUs (AMD EPYC).", "r²SCAN+U+SOC single point with band energies (19 atoms, 108 k-points, bands at 18 k-points): 72 s on 16 vCPUs (AMD EPYC).", "Together these used 7.0 vCPU-hours and 16 s of an H100."]}}